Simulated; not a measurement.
{"material": "amorphous Si₀.₈P₀.₂O₂.₁ on 4H-SiC", "family": "amorphous insulators on GaN and silicon carbide", "design": {"channel": "4H-SiC", "host": "Si", "guest": "P", "share": 0.2, "nitrogen": 0}, "what": "one periodic stack of amorphous Si₀.₈P₀.₂O₂.₁ and 4H-SiC(0001), with two interfaces", "formula": "C120H24O75P6Si144", "method": "Quenched from the melt with the learned potential PET-MAD, and partly relaxed in r²SCAN with the channel's inner planes held. The barriers use this stack's line-up, HSE06 edges for the channel, and dielectric-dependent PBE0 edges for the vibrating glass. The channel is two mirrored halves, whose backs are capped with hydrogen and face each other across a gap.", "check_against_measurements": {"summary": "Barriers for holes were compared with 18 photoemission values from three groups, mostly of simple oxides on GaN. A change of insulator within one group's values was 0.63 eV off, against 1.03 eV for predicting no change, but among the metal oxides alone it was hardly better than predicting no change. Barriers for electrons failed the same check (1.6 eV off, no better than no change), and oxynitrides, the interface's own dipole and the other properties are unchecked.", "properties": {"barrier for holes": {"bar": "missed, with an error in a change of 0.63 eV, where 0.5 was allowed and predicting no change gives 1.03", "least_change_taken_as_resolved": "0.65 eV"}}, "failed": {"barrier for electrons": "an error in a change of 1.63 eV, against a bar of 0.50 and 1.60 for predicting no change"}}, "known_limit": "Against 12 measured cases on GaN and SiC, ten of this method's conduction edges were within about 0.8 eV, as often high as low. MgO's was about 3 eV too low, and that of an oxide of Al and Ti 1.5 eV too high. So a change in the barrier for electrons between insulators was no better than predicting none.", "caveats": ["By our own rule, a cell is partly crystallised if its cations' strongest Bragg peak is over half a perfect crystal's. Glassy ones have 0.15 to 0.4 of it, and some lie between.", "The hybrid's gaps of these glasses can miss those of real films by about 2 eV either way. Silica's is 9.9 eV against a measured 8.9 (Afanas'ev and Stesmans, 2000), and MgO's barriers on GaN are 2.3 eV for holes and 0.1 for electrons, against a measured 1.2 and 2.8 (Supardan and colleagues, 2019)."], "against_photoemission": "This very pair wasn't compared. In the check's SiO₂ on 4H-SiC, the insulator's conduction edge over the channel's valence edge is 0.13 eV above one group's measured value, and the barrier for holes is 0.88 eV above one group's measured value. This design may miss by another amount.", "quench_ps": 13.8, "partly_crystallised": false, "strongest_bragg_peak_of_the_cations": 0.356, "barriers_ev": {"electrons": 3.867, "holes": 2.223}, "r2scan_gap_at_one_k_point_ev": 1.162, "largest_force_left_ev_angstrom": 0.115, "structure_from_learned_potential": {"lattice_angstrom": [[9.228, 5.328, 0.0], [-9.228, 5.328, 0.0], [0.0, 0.0, 43.394]], "sites_fractional": [["Si", 0.9968, 0.4987, 0.6315], ["Si", 0.1687, 0.8337, 0.629], ["Si", 0.0126, 0.0098, 0.6312], ["Si", 0.1771, 0.3483, 0.6315], ["Si", 0.3383, 0.6723, 0.6294], ["Si", 0.3353, 0.1789, 0.6292], ["Si", 0.5073, 0.5065, 0.6302], ["Si", 0.6726, 0.8453, 0.634], ["Si", 0.4945, 0.0057, 0.6322], ["Si", 0.6631, 0.3394, 0.6337], ["Si", 0.8421, 0.6804, 0.6316], ["Si", 0.8348, 0.1696, 0.633], ["C", 0.1663, 0.6651, 0.6163], ["C", 0.3324, 0.0066, 0.6163], ["C", 0.1699, 0.1782, 0.6159], ["C", 0.3416, 0.5081, 0.6156], ["C", 0.5047, 0.8429, 0.618], ["C", 0.5038, 0.3394, 0.6157], ["C", 0.6723, 0.6777, 0.6182], ["C", 0.8397, 0.0055, 0.6183], ["C", 0.6669, 0.1721, 0.6195], ["C", 0.8323, 0.5052, 0.6185], ["C", 0.0065, 0.8411, 0.6159], ["C", 0.0018, 0.3351, 0.6178], ["Si", 0.1659, 0.6655, 0.573], ["Si", 0.3333, 0.0012, 0.573], ["Si", 0.1667, 0.1687, 0.573], ["Si", 0.3346, 0.5008, 0.5728], ["Si", 0.5014, 0.8353, 0.5738], ["Si", 0.501, 0.3343, 0.5729], ["Si", 0.6677, 0.6692, 0.574], ["Si", 0.8344, 0.0007, 0.5741], ["Si", 0.6665, 0.1678, 0.5745], ["Si", 0.8326, 0.5006, 0.5741], ["Si", 0.0008, 0.8346, 0.5729], ["Si", 0.0001, 0.333, 0.5738], ["C", 0.1667, 0.5, 0.5591], ["C", 0.3333, 0.8333, 0.5591], ["C", 0.1667, 1.0, 0.5591], ["C", 0.3333, 0.3333, 0.5591], ["C", 0.5, 0.6667, 0.5591], ["C", 0.5, 0.1667, 0.5591], ["C", 0.6667, 0.5, 0.5591], ["C", 0.8333, 0.8333, 0.5591], ["C", 0.6667, 1.0, 0.5591], ["C", 0.8333, 0.3333, 0.5591], ["C", 0.0, 0.6667, 0.5591], ["C", 0.0, 0.1667, 0.5591], ["Si", 0.1667, 0.5, 0.5155], ["Si", 0.3333, 0.8333, 0.5155], ["Si", 0.1667, 1.0, 0.5155], ["Si", 0.3333, 0.3333, 0.5155], ["Si", 0.5, 0.6667, 0.5155], ["Si", 0.5, 0.1667, 0.5155], ["Si", 0.6667, 0.5, 0.5155], ["Si", 0.8333, 0.8333, 0.5155], ["Si", 0.6667, 1.0, 0.5155], ["Si", 0.8333, 0.3333, 0.5155], ["Si", 0.0, 0.6667, 0.5155], ["Si", 0.0, 0.1667, 0.5155], ["C", 0.1667, 0.6667, 0.5009], ["C", 0.3333, 0.0, 0.5009], ["C", 0.1667, 0.1667, 0.5009], ["C", 0.3333, 0.5, 0.5009], ["C", 0.5, 0.8333, 0.5009], ["C", 0.5, 0.3333, 0.5009], ["C", 0.6667, 0.6667, 0.5009], ["C", 0.8333, 0.0, 0.5009], ["C", 0.6667, 0.1667, 0.5009], ["C", 0.8333, 0.5, 0.5009], ["C", 0.0, 0.8333, 0.5009], ["C", 0.0, 0.3333, 0.5009], ["Si", 0.1667, 0.6667, 0.4574], ["Si", 0.3333, 0.0, 0.4574], ["Si", 0.1667, 0.1667, 0.4574], ["Si", 0.3333, 0.5, 0.4574], ["Si", 0.5, 0.8333, 0.4574], ["Si", 0.5, 0.3333, 0.4574], ["Si", 0.6667, 0.6667, 0.4574], ["Si", 0.8333, 0.0, 0.4574], ["Si", 0.6667, 0.1667, 0.4574], ["Si", 0.8333, 0.5, 0.4574], ["Si", 0.0, 0.8333, 0.4574], ["Si", 0.0, 0.3333, 0.4574], ["C", 1.0, 0.5, 0.4431], ["C", 0.1667, 0.8333, 0.4431], ["C", 0.0, 0.0, 0.4431], ["C", 0.1667, 0.3333, 0.4431], ["C", 0.3333, 0.6667, 0.4431], ["C", 0.3333, 0.1667, 0.4431], ["C", 0.5, 0.5, 0.4431], ["C", 0.6667, 0.8333, 0.4431], ["C", 0.5, 1.0, 0.4431], ["C", 0.6667, 0.3333, 0.4431], ["C", 0.8333, 0.6667, 0.4431], ["C", 0.8333, 0.1667, 0.4431], ["Si", 1.0, 0.5, 0.3994], ["Si", 0.1667, 0.8333, 0.3994], ["Si", 0.0, 0.0, 0.3994], ["Si", 0.1667, 0.3333, 0.3994], ["Si", 0.3333, 0.6667, 0.3994], ["Si", 0.3333, 0.1667, 0.3994], ["Si", 0.5, 0.5, 0.3994], ["Si", 0.6667, 0.8333, 0.3994], ["Si", 0.5, 1.0, 0.3994], ["Si", 0.6667, 0.3333, 0.3994], ["Si", 0.8333, 0.6667, 0.3994], ["Si", 0.8333, 0.1667, 0.3994], ["C", 0.1667, 0.6667, 0.3849], ["C", 0.3333, 0.0, 0.3849], ["C", 0.1667, 0.1667, 0.3849], ["C", 0.3333, 0.5, 0.3849], ["C", 0.5, 0.8333, 0.3849], ["C", 0.5, 0.3333, 0.3849], ["C", 0.6667, 0.6667, 0.3849], ["C", 0.8333, 0.0, 0.3849], ["C", 0.6667, 0.1667, 0.3849], ["C", 0.8333, 0.5, 0.3849], ["C", 0.0, 0.8333, 0.3849], ["C", 0.0, 0.3333, 0.3849], ["H", 0.1667, 0.6667, 0.3602], ["H", 0.3333, 0.0, 0.3602], ["H", 0.1667, 0.1667, 0.3602], ["H", 0.3333, 0.5, 0.3602], ["H", 0.5, 0.8333, 0.3602], ["H", 0.5, 0.3333, 0.3602], ["H", 0.6667, 0.6667, 0.3602], ["H", 0.8333, 0.0, 0.3602], ["H", 0.6667, 0.1667, 0.3602], ["H", 0.8333, 0.5, 0.3602], ["H", 0.0, 0.8333, 0.3602], ["H", 0.0, 0.3333, 0.3602], ["Si", 0.9974, 0.5018, 0.003], ["Si", 0.1624, 0.8426, 0.9985], ["Si", 0.9883, 0.9978, 0.9936], ["Si", 0.1601, 0.3348, 0.9997], ["Si", 0.3347, 0.6607, 0.0009], ["Si", 0.3399, 0.169, 0.9986], ["Si", 0.5011, 0.4982, 0.0017], ["Si", 0.6621, 0.8242, 0.0011], ["Si", 0.4923, 0.9818, 0.9993], ["Si", 0.6588, 0.3276, 1.0], ["Si", 0.8263, 0.6638, 0.0012], ["Si", 0.8309, 0.169, 0.0032], ["C", 0.1674, 0.6714, 0.0125], ["C", 0.3336, 0.9989, 0.0139], ["C", 0.162, 0.1637, 0.0094], ["C", 0.3294, 0.4933, 0.0145], ["C", 0.4985, 0.8253, 0.0161], ["C", 0.4979, 0.333, 0.016], ["C", 0.664, 0.6637, 0.017], ["C", 0.8291, 0.9981, 0.0129], ["C", 0.6585, 0.1583, 0.0138], ["C", 0.8288, 0.4977, 0.0144], ["C", 0.9931, 0.835, 0.0128], ["C", 0.9985, 0.335, 0.017], ["Si", 0.1673, 0.6686, 0.0575], ["Si", 0.3338, 1.0, 0.0575], ["Si", 0.1652, 0.1654, 0.0564], ["Si", 0.3325, 0.4984, 0.0582], ["Si", 0.5001, 0.8322, 0.0588], ["Si", 0.4997, 0.3333, 0.0585], ["Si", 0.6662, 0.6661, 0.0592], ["Si", 0.8332, 0.9992, 0.0576], ["Si", 0.6643, 0.1646, 0.0579], ["Si", 0.832, 0.4995, 0.0582], ["Si", 0.9988, 0.8347, 0.0572], ["Si", 0.0002, 0.3338, 0.0594], ["C", 0.1667, 0.5, 0.0724], ["C", 0.3333, 0.8333, 0.0724], ["C", 0.1667, 1.0, 0.0724], ["C", 0.3333, 0.3333, 0.0724], ["C", 0.5, 0.6667, 0.0724], ["C", 0.5, 0.1667, 0.0724], ["C", 0.6667, 0.5, 0.0724], ["C", 0.8333, 0.8333, 0.0724], ["C", 0.6667, 1.0, 0.0724], ["C", 0.8333, 0.3333, 0.0724], ["C", 0.0, 0.6667, 0.0724], ["C", 0.0, 0.1667, 0.0724], ["Si", 0.1667, 0.5, 0.116], ["Si", 0.3333, 0.8333, 0.116], ["Si", 0.1667, 1.0, 0.116], ["Si", 0.3333, 0.3333, 0.116], ["Si", 0.5, 0.6667, 0.116], ["Si", 0.5, 0.1667, 0.116], ["Si", 0.6667, 0.5, 0.116], ["Si", 0.8333, 0.8333, 0.116], ["Si", 0.6667, 1.0, 0.116], ["Si", 0.8333, 0.3333, 0.116], ["Si", 0.0, 0.6667, 0.116], ["Si", 0.0, 0.1667, 0.116], ["C", 0.1667, 0.6667, 0.1306], ["C", 0.3333, 0.0, 0.1306], ["C", 0.1667, 0.1667, 0.1306], ["C", 0.3333, 0.5, 0.1306], ["C", 0.5, 0.8333, 0.1306], ["C", 0.5, 0.3333, 0.1306], ["C", 0.6667, 0.6667, 0.1306], ["C", 0.8333, 0.0, 0.1306], ["C", 0.6667, 0.1667, 0.1306], ["C", 0.8333, 0.5, 0.1306], ["C", 0.0, 0.8333, 0.1306], ["C", 0.0, 0.3333, 0.1306], ["Si", 0.1667, 0.6667, 0.1741], ["Si", 0.3333, 0.0, 0.1741], ["Si", 0.1667, 0.1667, 0.1741], ["Si", 0.3333, 0.5, 0.1741], ["Si", 0.5, 0.8333, 0.1741], ["Si", 0.5, 0.3333, 0.1741], ["Si", 0.6667, 0.6667, 0.1741], ["Si", 0.8333, 0.0, 0.1741], ["Si", 0.6667, 0.1667, 0.1741], ["Si", 0.8333, 0.5, 0.1741], ["Si", 0.0, 0.8333, 0.1741], ["Si", 0.0, 0.3333, 0.1741], ["C", 1.0, 0.5, 0.1885], ["C", 0.1667, 0.8333, 0.1885], ["C", 0.0, 0.0, 0.1885], ["C", 0.1667, 0.3333, 0.1885], ["C", 0.3333, 0.6667, 0.1885], ["C", 0.3333, 0.1667, 0.1885], ["C", 0.5, 0.5, 0.1885], ["C", 0.6667, 0.8333, 0.1885], ["C", 0.5, 1.0, 0.1885], ["C", 0.6667, 0.3333, 0.1885], ["C", 0.8333, 0.6667, 0.1885], ["C", 0.8333, 0.1667, 0.1885], ["Si", 1.0, 0.5, 0.2321], ["Si", 0.1667, 0.8333, 0.2321], ["Si", 0.0, 0.0, 0.2321], ["Si", 0.1667, 0.3333, 0.2321], ["Si", 0.3333, 0.6667, 0.2321], ["Si", 0.3333, 0.1667, 0.2321], ["Si", 0.5, 0.5, 0.2321], ["Si", 0.6667, 0.8333, 0.2321], ["Si", 0.5, 1.0, 0.2321], ["Si", 0.6667, 0.3333, 0.2321], ["Si", 0.8333, 0.6667, 0.2321], ["Si", 0.8333, 0.1667, 0.2321], ["C", 0.1667, 0.6667, 0.2466], ["C", 0.3333, 0.0, 0.2466], ["C", 0.1667, 0.1667, 0.2466], ["C", 0.3333, 0.5, 0.2466], ["C", 0.5, 0.8333, 0.2466], ["C", 0.5, 0.3333, 0.2466], ["C", 0.6667, 0.6667, 0.2466], ["C", 0.8333, 0.0, 0.2466], ["C", 0.6667, 0.1667, 0.2466], ["C", 0.8333, 0.5, 0.2466], ["C", 0.0, 0.8333, 0.2466], ["C", 0.0, 0.3333, 0.2466], ["H", 0.1667, 0.6667, 0.2713], ["H", 0.3333, 0.0, 0.2713], ["H", 0.1667, 0.1667, 0.2713], ["H", 0.3333, 0.5, 0.2713], ["H", 0.5, 0.8333, 0.2713], ["H", 0.5, 0.3333, 0.2713], ["H", 0.6667, 0.6667, 0.2713], ["H", 0.8333, 0.0, 0.2713], ["H", 0.6667, 0.1667, 0.2713], ["H", 0.8333, 0.5, 0.2713], ["H", 0.0, 0.8333, 0.2713], ["H", 0.0, 0.3333, 0.2713], ["O", 0.3303, 0.453, 0.7669], ["Si", 0.0256, 0.1241, 0.74], ["Si", 0.5063, 0.1924, 0.9381], ["O", 0.6634, 0.6562, 0.9146], ["Si", 0.1945, 0.1136, 0.69], ["P", 0.2236, 0.3914, 0.8526], ["O", 0.6567, 0.7916, 0.9633], ["Si", 0.5966, 0.3015, 0.8782], ["O", 0.1524, 0.8845, 0.9628], ["O", 0.4972, 0.9691, 0.818], ["O", 0.6514, 0.8447, 0.7992], ["Si", 0.4948, 0.9752, 0.7362], ["O", 0.9472, 0.9921, 0.9555], ["O", 0.9323, 0.3372, 0.9181], ["O", 0.1222, 0.815, 0.7693], ["O", 0.8211, 0.1546, 0.6709], ["O", 0.719, 0.2462, 0.878], ["O", 0.8459, 0.3202, 0.7876], ["O", 0.9281, 0.8234, 0.7271], ["O", 0.0029, 0.6463, 0.7108], ["Si", 0.6956, 0.7209, 0.7902], ["O", 0.8695, 0.7174, 0.6679], ["O", 0.6711, 0.4639, 0.865], ["O", 0.0111, 0.2405, 0.7605], ["O", 0.3547, 0.8549, 0.7196], ["O", 0.9075, 0.379, 0.7291], ["O", 0.3442, 0.6705, 0.6668], ["O", 0.3364, 0.5192, 0.8758], ["O", 0.0951, 0.8388, 0.9026], ["P", 0.6614, 0.6549, 0.9479], ["O", 0.6003, 0.634, 0.7603], ["O", 0.4894, 0.0612, 0.7645], ["P", 0.7475, 0.3878, 0.794], ["O", 0.9045, 0.7364, 0.8559], ["O", 0.8007, 0.6626, 0.9634], ["O", 0.9746, 0.468, 0.6683], ["O", 0.6279, 0.135, 0.93], ["O", 0.2411, 0.7526, 0.9308], ["Si", 0.0175, 0.8766, 0.8758], ["O", 0.1287, 0.356, 0.9614], ["Si", 0.882, 0.6908, 0.7046], ["O", 0.252, 0.7064, 0.8682], ["O", 0.6373, 0.3415, 0.6716], ["O", 0.4231, 0.5819, 0.7139], ["O", 0.2085, 0.3855, 0.6687], ["O", 0.4591, 0.9985, 0.6698], ["O", 0.9904, 0.4848, 0.9645], ["O", 0.377, 0.7116, 0.7913], ["O", 0.1605, 0.2006, 0.7156], ["O", 0.3327, 0.1, 0.8099], ["Si", 0.4773, 0.0942, 0.8018], ["O", 0.178, 0.8184, 0.6664], ["O", 0.4584, 0.7529, 0.907], ["Si", 0.3064, 0.917, 0.6897], ["O", 0.8614, 0.2057, 0.9659], ["O", 0.1152, 0.5092, 0.7746], ["Si", 0.5035, 0.821, 0.8151], ["O", 0.2523, 0.0156, 0.7069], ["Si", 0.0064, 0.8579, 0.7624], ["Si", 0.0085, 0.503, 0.7046], ["O", 0.0588, 0.0317, 0.7637], ["P", 0.9843, 0.3475, 0.951], ["O", 0.1433, 0.0094, 0.8556], ["P", 0.9545, 0.0505, 0.9198], ["Si", 0.76, 0.0179, 0.6946], ["O", 0.5182, 0.5015, 0.6676], ["O", 0.3593, 0.6487, 0.9642], ["Si", 0.2908, 0.5343, 0.6904], ["O", 0.8641, 0.7911, 0.7851], ["O", 0.6147, 0.2538, 0.81], ["Si", 0.7653, 0.1891, 0.9084], ["O", 0.7058, 0.4408, 0.7671], ["O", 0.4485, 0.1799, 0.8613], ["O", 0.3763, 0.1849, 0.9626], ["O", 0.6405, 0.0178, 0.7197], ["O", 0.3303, 0.2019, 0.6664], ["O", 0.2942, 0.2946, 0.8465], ["O", 0.0954, 0.181, 0.916], ["Si", 0.973, 0.3666, 0.7622], ["O", 0.4716, 0.9247, 0.963], ["Si", 0.2982, 0.142, 0.8444], ["Si", 0.2683, 0.538, 0.7875], ["O", 0.9188, 0.9262, 0.8964], ["Si", 0.4624, 0.5073, 0.7423], ["Si", 0.7707, 0.5901, 0.8414], ["O", 0.6856, 0.8738, 0.6723], ["Si", 0.219, 0.8914, 0.928], ["O", 0.2544, 0.4778, 0.8221], ["O", 0.7229, 0.5576, 0.7104], ["O", 0.4983, 0.7583, 0.85], ["O", 0.6437, 0.3169, 0.9637], ["O", 0.4732, 0.3777, 0.723], ["O", 0.5432, 0.3146, 0.9119], ["P", 0.375, 0.6868, 0.8751], ["O", 0.1672, 0.5296, 0.7119], ["O", 0.5284, 0.5201, 0.964], ["O", 0.3664, 0.0371, 0.9208], ["O", 0.8318, 0.5049, 0.8192], ["Si", 0.3961, 0.7785, 0.9401], ["O", 0.881, 0.0388, 0.7186], ["O", 0.6612, 0.6211, 0.821], ["Si", 0.5834, 0.4348, 0.6931], ["O", 0.8153, 0.0652, 0.9128], ["O", 0.0729, 0.317, 0.8621], ["O", 0.0487, 0.0247, 0.6684]]}, "structure_after_r2scan": {"lattice_angstrom": [[9.228, 5.328, 0.0], [-9.228, 5.328, 0.0], [0.0, 0.0, 43.394]], "sites_fractional": [["Si", 0.9968, 0.4964, 0.6315], ["Si", 0.1688, 0.8312, 0.6293], ["Si", 0.0122, 0.0068, 0.6313], ["Si", 0.1764, 0.3455, 0.6314], ["Si", 0.3383, 0.6696, 0.6298], ["Si", 0.3346, 0.1761, 0.6293], ["Si", 0.5072, 0.5042, 0.6303], ["Si", 0.6721, 0.8424, 0.6337], ["Si", 0.4943, 0.0033, 0.6322], ["Si", 0.6631, 0.3367, 0.6334], ["Si", 0.841, 0.6771, 0.6315], ["Si", 0.8346, 0.1671, 0.6329], ["C", 0.1664, 0.6632, 0.6165], ["C", 0.3321, 0.0045, 0.6164], ["C", 0.1694, 0.1758, 0.616], ["C", 0.3414, 0.5059, 0.6157], ["C", 0.504, 0.8406, 0.618], ["C", 0.5031, 0.337, 0.6157], ["C", 0.6718, 0.6753, 0.6181], ["C", 0.8397, 0.0035, 0.6182], ["C", 0.6669, 0.1699, 0.6194], ["C", 0.8325, 0.5031, 0.6184], ["C", 0.006, 0.8383, 0.6161], ["C", 0.0015, 0.3331, 0.6178], ["Si", 0.1659, 0.6651, 0.5733], ["Si", 0.3331, 0.0008, 0.5732], ["Si", 0.1666, 0.1684, 0.5731], ["Si", 0.3347, 0.5005, 0.573], ["Si", 0.5012, 0.8348, 0.5739], ["Si", 0.5007, 0.3338, 0.573], ["Si", 0.6675, 0.6688, 0.574], ["Si", 0.8346, 0.0004, 0.5742], ["Si", 0.6664, 0.1673, 0.5745], ["Si", 0.8326, 0.5002, 0.5742], ["Si", 0.001, 0.8342, 0.5731], ["Si", 0.0002, 0.3324, 0.5739], ["C", 0.1667, 0.5, 0.5591], ["C", 0.3333, 0.8333, 0.5591], ["C", 0.1667, 1.0, 0.5591], ["C", 0.3333, 0.3333, 0.5591], ["C", 0.5, 0.6667, 0.5591], ["C", 0.5, 0.1667, 0.5591], ["C", 0.6667, 0.5, 0.5591], ["C", 0.8333, 0.8333, 0.5591], ["C", 0.6667, 1.0, 0.5591], ["C", 0.8333, 0.3333, 0.5591], ["C", 0.0, 0.6667, 0.5591], ["C", 0.0, 0.1667, 0.5591], ["Si", 0.1667, 0.5, 0.5155], ["Si", 0.3333, 0.8333, 0.5155], ["Si", 0.1667, 1.0, 0.5155], ["Si", 0.3333, 0.3333, 0.5155], ["Si", 0.5, 0.6667, 0.5155], ["Si", 0.5, 0.1667, 0.5155], ["Si", 0.6667, 0.5, 0.5155], ["Si", 0.8333, 0.8333, 0.5155], ["Si", 0.6667, 1.0, 0.5155], ["Si", 0.8333, 0.3333, 0.5155], ["Si", 0.0, 0.6667, 0.5155], ["Si", 0.0, 0.1667, 0.5155], ["C", 0.1667, 0.6667, 0.5009], ["C", 0.3333, 0.0, 0.5009], ["C", 0.1667, 0.1667, 0.5009], ["C", 0.3333, 0.5, 0.5009], ["C", 0.5, 0.8333, 0.5009], ["C", 0.5, 0.3333, 0.5009], ["C", 0.6667, 0.6667, 0.5009], ["C", 0.8333, 0.0, 0.5009], ["C", 0.6667, 0.1667, 0.5009], ["C", 0.8333, 0.5, 0.5009], ["C", 0.0, 0.8333, 0.5009], ["C", 0.0, 0.3333, 0.5009], ["Si", 0.1667, 0.6667, 0.4574], ["Si", 0.3333, 0.0, 0.4574], ["Si", 0.1667, 0.1667, 0.4574], ["Si", 0.3333, 0.5, 0.4574], ["Si", 0.5, 0.8333, 0.4574], ["Si", 0.5, 0.3333, 0.4574], ["Si", 0.6667, 0.6667, 0.4574], ["Si", 0.8333, 0.0, 0.4574], ["Si", 0.6667, 0.1667, 0.4574], ["Si", 0.8333, 0.5, 0.4574], ["Si", 0.0, 0.8333, 0.4574], ["Si", 0.0, 0.3333, 0.4574], ["C", 1.0, 0.5, 0.4431], ["C", 0.1667, 0.8333, 0.4431], ["C", 0.0, 0.0, 0.4431], ["C", 0.1667, 0.3333, 0.4431], ["C", 0.3333, 0.6667, 0.4431], ["C", 0.3333, 0.1667, 0.4431], ["C", 0.5, 0.5, 0.4431], ["C", 0.6667, 0.8333, 0.4431], ["C", 0.5, 1.0, 0.4431], ["C", 0.6667, 0.3333, 0.4431], ["C", 0.8333, 0.6667, 0.4431], ["C", 0.8333, 0.1667, 0.4431], ["Si", 1.0, 0.5, 0.3994], ["Si", 0.1667, 0.8333, 0.3994], ["Si", 0.0, 0.0, 0.3994], ["Si", 0.1667, 0.3333, 0.3994], ["Si", 0.3333, 0.6667, 0.3994], ["Si", 0.3333, 0.1667, 0.3994], ["Si", 0.5, 0.5, 0.3994], ["Si", 0.6667, 0.8333, 0.3994], ["Si", 0.5, 1.0, 0.3994], ["Si", 0.6667, 0.3333, 0.3994], ["Si", 0.8333, 0.6667, 0.3994], ["Si", 0.8333, 0.1667, 0.3994], ["C", 0.1667, 0.6667, 0.3849], ["C", 0.3333, 0.0, 0.3849], ["C", 0.1667, 0.1667, 0.3849], ["C", 0.3333, 0.5, 0.3849], ["C", 0.5, 0.8333, 0.3849], ["C", 0.5, 0.3333, 0.3849], ["C", 0.6667, 0.6667, 0.3849], ["C", 0.8333, 0.0, 0.3849], ["C", 0.6667, 0.1667, 0.3849], ["C", 0.8333, 0.5, 0.3849], ["C", 0.0, 0.8333, 0.3849], ["C", 0.0, 0.3333, 0.3849], ["H", 0.1667, 0.6667, 0.3602], ["H", 0.3333, 0.0, 0.3602], ["H", 0.1667, 0.1667, 0.3602], ["H", 0.3333, 0.5, 0.3602], ["H", 0.5, 0.8333, 0.3602], ["H", 0.5, 0.3333, 0.3602], ["H", 0.6667, 0.6667, 0.3602], ["H", 0.8333, 0.0, 0.3602], ["H", 0.6667, 0.1667, 0.3602], ["H", 0.8333, 0.5, 0.3602], ["H", 0.0, 0.8333, 0.3602], ["H", 0.0, 0.3333, 0.3602], ["Si", 0.9963, 0.4979, 0.0026], ["Si", 0.1621, 0.8377, 0.9987], ["Si", 0.9883, 0.9934, 0.9939], ["Si", 0.1599, 0.3315, 0.9996], ["Si", 0.3336, 0.6575, 0.0012], ["Si", 0.339, 0.1651, 0.9982], ["Si", 0.5003, 0.4951, 0.0016], ["Si", 0.6616, 0.8213, 0.0011], ["Si", 0.4915, 0.9781, 0.9992], ["Si", 0.6578, 0.3232, 0.9996], ["Si", 0.8262, 0.6606, 0.0012], ["Si", 0.8301, 0.1651, 0.0031], ["C", 0.166, 0.6673, 0.0127], ["C", 0.3327, 0.9956, 0.0139], ["C", 0.1618, 0.1609, 0.0093], ["C", 0.3288, 0.4902, 0.0147], ["C", 0.4981, 0.8225, 0.0162], ["C", 0.4972, 0.3298, 0.0157], ["C", 0.6638, 0.661, 0.0169], ["C", 0.8289, 0.9951, 0.013], ["C", 0.6584, 0.1552, 0.0139], ["C", 0.8281, 0.4944, 0.0142], ["C", 0.993, 0.8316, 0.0129], ["C", 0.998, 0.3319, 0.0168], ["Si", 0.167, 0.6677, 0.0575], ["Si", 0.3338, 0.9994, 0.0574], ["Si", 0.1654, 0.165, 0.0563], ["Si", 0.3324, 0.4976, 0.0582], ["Si", 0.5001, 0.8318, 0.0587], ["Si", 0.4995, 0.3327, 0.0582], ["Si", 0.6661, 0.6657, 0.0591], ["Si", 0.8328, 0.9984, 0.0575], ["Si", 0.6641, 0.1638, 0.0577], ["Si", 0.8317, 0.4988, 0.058], ["Si", 0.9987, 0.834, 0.0571], ["Si", 0.0002, 0.3334, 0.0592], ["C", 0.1667, 0.5, 0.0724], ["C", 0.3333, 0.8333, 0.0724], ["C", 0.1667, 1.0, 0.0724], ["C", 0.3333, 0.3333, 0.0724], ["C", 0.5, 0.6667, 0.0724], ["C", 0.5, 0.1667, 0.0724], ["C", 0.6667, 0.5, 0.0724], ["C", 0.8333, 0.8333, 0.0724], ["C", 0.6667, 1.0, 0.0724], ["C", 0.8333, 0.3333, 0.0724], ["C", 0.0, 0.6667, 0.0724], ["C", 0.0, 0.1667, 0.0724], ["Si", 0.1667, 0.5, 0.116], ["Si", 0.3333, 0.8333, 0.116], ["Si", 0.1667, 1.0, 0.116], ["Si", 0.3333, 0.3333, 0.116], ["Si", 0.5, 0.6667, 0.116], ["Si", 0.5, 0.1667, 0.116], ["Si", 0.6667, 0.5, 0.116], ["Si", 0.8333, 0.8333, 0.116], ["Si", 0.6667, 1.0, 0.116], ["Si", 0.8333, 0.3333, 0.116], ["Si", 0.0, 0.6667, 0.116], ["Si", 0.0, 0.1667, 0.116], ["C", 0.1667, 0.6667, 0.1306], ["C", 0.3333, 0.0, 0.1306], ["C", 0.1667, 0.1667, 0.1306], ["C", 0.3333, 0.5, 0.1306], ["C", 0.5, 0.8333, 0.1306], ["C", 0.5, 0.3333, 0.1306], ["C", 0.6667, 0.6667, 0.1306], ["C", 0.8333, 0.0, 0.1306], ["C", 0.6667, 0.1667, 0.1306], ["C", 0.8333, 0.5, 0.1306], ["C", 0.0, 0.8333, 0.1306], ["C", 0.0, 0.3333, 0.1306], ["Si", 0.1667, 0.6667, 0.1741], ["Si", 0.3333, 0.0, 0.1741], ["Si", 0.1667, 0.1667, 0.1741], ["Si", 0.3333, 0.5, 0.1741], ["Si", 0.5, 0.8333, 0.1741], ["Si", 0.5, 0.3333, 0.1741], ["Si", 0.6667, 0.6667, 0.1741], ["Si", 0.8333, 0.0, 0.1741], ["Si", 0.6667, 0.1667, 0.1741], ["Si", 0.8333, 0.5, 0.1741], ["Si", 0.0, 0.8333, 0.1741], ["Si", 0.0, 0.3333, 0.1741], ["C", 1.0, 0.5, 0.1885], ["C", 0.1667, 0.8333, 0.1885], ["C", 0.0, 0.0, 0.1885], ["C", 0.1667, 0.3333, 0.1885], ["C", 0.3333, 0.6667, 0.1885], ["C", 0.3333, 0.1667, 0.1885], ["C", 0.5, 0.5, 0.1885], ["C", 0.6667, 0.8333, 0.1885], ["C", 0.5, 1.0, 0.1885], ["C", 0.6667, 0.3333, 0.1885], ["C", 0.8333, 0.6667, 0.1885], ["C", 0.8333, 0.1667, 0.1885], ["Si", 1.0, 0.5, 0.2321], ["Si", 0.1667, 0.8333, 0.2321], ["Si", 0.0, 0.0, 0.2321], ["Si", 0.1667, 0.3333, 0.2321], ["Si", 0.3333, 0.6667, 0.2321], ["Si", 0.3333, 0.1667, 0.2321], ["Si", 0.5, 0.5, 0.2321], ["Si", 0.6667, 0.8333, 0.2321], ["Si", 0.5, 1.0, 0.2321], ["Si", 0.6667, 0.3333, 0.2321], ["Si", 0.8333, 0.6667, 0.2321], ["Si", 0.8333, 0.1667, 0.2321], ["C", 0.1667, 0.6667, 0.2466], ["C", 0.3333, 0.0, 0.2466], ["C", 0.1667, 0.1667, 0.2466], ["C", 0.3333, 0.5, 0.2466], ["C", 0.5, 0.8333, 0.2466], ["C", 0.5, 0.3333, 0.2466], ["C", 0.6667, 0.6667, 0.2466], ["C", 0.8333, 0.0, 0.2466], ["C", 0.6667, 0.1667, 0.2466], ["C", 0.8333, 0.5, 0.2466], ["C", 0.0, 0.8333, 0.2466], ["C", 0.0, 0.3333, 0.2466], ["H", 0.1667, 0.6667, 0.2713], ["H", 0.3333, 0.0, 0.2713], ["H", 0.1667, 0.1667, 0.2713], ["H", 0.3333, 0.5, 0.2713], ["H", 0.5, 0.8333, 0.2713], ["H", 0.5, 0.3333, 0.2713], ["H", 0.6667, 0.6667, 0.2713], ["H", 0.8333, 0.0, 0.2713], ["H", 0.6667, 0.1667, 0.2713], ["H", 0.8333, 0.5, 0.2713], ["H", 0.0, 0.8333, 0.2713], ["H", 0.0, 0.3333, 0.2713], ["O", 0.3243, 0.4327, 0.7668], ["Si", 0.022, 0.1112, 0.74], ["Si", 0.5049, 0.1819, 0.9379], ["O", 0.6639, 0.6501, 0.9147], ["Si", 0.1947, 0.1079, 0.6902], ["P", 0.2229, 0.3693, 0.8541], ["O", 0.6552, 0.7868, 0.9631], ["Si", 0.5938, 0.2816, 0.8777], ["O", 0.1509, 0.8709, 0.9627], ["O", 0.4901, 0.9452, 0.8199], ["O", 0.65, 0.8297, 0.7996], ["Si", 0.4958, 0.9642, 0.7367], ["O", 0.9449, 0.9804, 0.9558], ["O", 0.9331, 0.3272, 0.9179], ["O", 0.1239, 0.8063, 0.7679], ["O", 0.8214, 0.1501, 0.6709], ["O", 0.7189, 0.2302, 0.8776], ["O", 0.84, 0.3042, 0.7866], ["O", 0.926, 0.8156, 0.7267], ["O", 0.9996, 0.6381, 0.7106], ["Si", 0.6936, 0.7056, 0.7902], ["O", 0.865, 0.7083, 0.668], ["O", 0.6649, 0.4423, 0.8637], ["O", 0.0043, 0.2258, 0.7603], ["O", 0.3562, 0.8487, 0.7192], ["O", 0.9085, 0.3715, 0.7289], ["O", 0.3466, 0.6654, 0.6671], ["O", 0.338, 0.4999, 0.8764], ["O", 0.0899, 0.8215, 0.9031], ["P", 0.6614, 0.6506, 0.9479], ["O", 0.5944, 0.6176, 0.7607], ["O", 0.4935, 0.0448, 0.7663], ["P", 0.7362, 0.3633, 0.7943], ["O", 0.8986, 0.7164, 0.8564], ["O", 0.8, 0.6577, 0.9635], ["O", 0.9747, 0.4631, 0.6683], ["O", 0.6286, 0.1251, 0.9299], ["O", 0.2425, 0.7428, 0.9298], ["Si", 0.0121, 0.8575, 0.8761], ["O", 0.1288, 0.3512, 0.9612], ["Si", 0.8788, 0.6824, 0.7045], ["O", 0.251, 0.6828, 0.8682], ["O", 0.6371, 0.3368, 0.6713], ["O", 0.4192, 0.5706, 0.7146], ["O", 0.2075, 0.3807, 0.6688], ["O", 0.4598, 0.9964, 0.6697], ["O", 0.9874, 0.4772, 0.9641], ["O", 0.3742, 0.6862, 0.7938], ["O", 0.1583, 0.1917, 0.716], ["O", 0.3316, 0.0831, 0.8106], ["Si", 0.4749, 0.0728, 0.8036], ["O", 0.1803, 0.8149, 0.6667], ["O", 0.4568, 0.736, 0.9077], ["Si", 0.3088, 0.9139, 0.6899], ["O", 0.862, 0.1992, 0.9658], ["O", 0.1127, 0.4928, 0.7758], ["Si", 0.5019, 0.8003, 0.8164], ["O", 0.2552, 0.0124, 0.7071], ["Si", 0.0061, 0.8458, 0.762], ["Si", 0.008, 0.4967, 0.7046], ["O", 0.0526, 0.0185, 0.7641], ["P", 0.984, 0.341, 0.9509], ["O", 0.1394, 0.9882, 0.8559], ["P", 0.9561, 0.0378, 0.92], ["Si", 0.7597, 0.0124, 0.6943], ["O", 0.5213, 0.4999, 0.6677], ["O", 0.3573, 0.6425, 0.9648], ["Si", 0.2902, 0.5287, 0.6905], ["O", 0.8609, 0.7718, 0.7843], ["O", 0.6159, 0.2293, 0.8128], ["Si", 0.7665, 0.1775, 0.9084], ["O", 0.6774, 0.4024, 0.768], ["O", 0.4449, 0.1526, 0.8622], ["O", 0.3754, 0.1764, 0.9623], ["O", 0.6398, 0.0116, 0.7191], ["O", 0.3296, 0.1986, 0.6666], ["O", 0.2955, 0.2736, 0.8492], ["O", 0.0998, 0.1649, 0.9169], ["Si", 0.9704, 0.3543, 0.762], ["O", 0.4698, 0.9178, 0.963], ["Si", 0.296, 0.1203, 0.8453], ["Si", 0.2635, 0.5147, 0.7887], ["O", 0.9179, 0.9131, 0.8966], ["Si", 0.4574, 0.4921, 0.7424], ["Si", 0.7658, 0.5714, 0.8408], ["O", 0.6844, 0.8689, 0.6719], ["Si", 0.2168, 0.8791, 0.9279], ["O", 0.2478, 0.4451, 0.8224], ["O", 0.7208, 0.5482, 0.7113], ["O", 0.5009, 0.7388, 0.8513], ["O", 0.6413, 0.3064, 0.9634], ["O", 0.4695, 0.3662, 0.7221], ["O", 0.5418, 0.3013, 0.9111], ["P", 0.3752, 0.6666, 0.8758], ["O", 0.1673, 0.526, 0.7119], ["O", 0.528, 0.5157, 0.9638], ["O", 0.3638, 0.0257, 0.921], ["O", 0.8255, 0.4882, 0.8177], ["Si", 0.3964, 0.7701, 0.9401], ["O", 0.8802, 0.0284, 0.7177], ["O", 0.6576, 0.605, 0.8208], ["Si", 0.5826, 0.4284, 0.6929], ["O", 0.8188, 0.0559, 0.9127], ["O", 0.0732, 0.2959, 0.8641], ["O", 0.0503, 0.0185, 0.6683]]}, "definitions": "The barrier for holes is the channel's valence edge less the insulator's, and that for electrons is the insulator's conduction edge less the channel's. By our own rule, the glass's valence edge passes over one filled level for every 20 anions, which in oxides usually puts it 0.2 to 0.7 eV under the highest, and with nitrogen can put it further. Its conduction edge passes over up to as many empty levels that are spread over fewer than ten atoms.", "run_times": ["r²SCAN and HSE06 on the channel's crystal (8 atoms): 8 s on 16 vCPUs (Intel Xeon).", "melt, quench and vibrations of the glass with PET-MAD, 6 runs (124 atoms): 1,257 to 6,115 s each on 4 vCPUs (AMD EPYC, Intel Xeon).", "r²SCAN relaxation of the glass in the DFT code, 6 runs (124 atoms): 129 to 330 s each on 16 vCPUs (AMD EPYC, Intel Xeon).", "levels of the glass in the DFT code, once with HSE06 and twice with dielectric-dependent PBE0, 6 runs (124 atoms): 301 to 378 s each on 16 vCPUs (AMD EPYC).", "melt and quench of the insulator on the channel with PET-MAD, 10 runs (273 atoms): 1,399 to 3,862 s each on 16 vCPUs (AMD EPYC, Intel Xeon).", "r²SCAN relaxation of the stack in the DFT code, 10 runs (369 atoms): 152 to 382 s each on 16 vCPUs (AMD EPYC, Intel Xeon)."]}